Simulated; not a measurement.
{"formula": "Sr4NF5", "space_group": "Immm", "property": "band gap", "method": {"name": "HSE06, without phonons or spin–orbit coupling, but for the values that name the coupling", "program": "dft", "known_error": "In our tests on 150 semiconductors to which it gave 1 to 4 eV, HSE06 missed the measured gap by 0.3 eV on average, and was up to about 1 eV too narrow in ionic ones."}, "notes": ["Coordinates of k are in the reciprocal axes of the conventional cell."], "values": {"band_gap_eV": 2.73, "gap_type": "indirect", "valence_top_at": "zone-boundary point k = (0.5, 0, 0.5)", "conduction_bottom_at": "Γ", "least_direct_gap_eV": 2.83, "least_direct_gap_at": "Γ", "band_gap_with_spin_orbit_eV": 2.73}, "structure": {"cell": {"a": 3.83, "b": 6.911, "c": 13.819}, "sites": [["Sr", "4g", 0, 0.2524, 0], ["Sr", "4i", 0, 0, 0.3065], ["N", "2c", 0.5, 0.5, 0], ["F", "2b", 0, 0.5, 0.5], ["F", "8l", 0, 0.2699, 0.1772]], "relaxed_in": "r²SCAN", "starting_structure": "a calculated one from the Alexandria database"}, "ground_state": {"method": "r²SCAN", "program": "dft", "energy_above_hull_meV_per_atom": 54, "band_gap_eV": 1.91, "magnetic_order": "none"}, "notes_on_the_results": {"notes": ["Spin–orbit coupling doesn't change the gap in r²SCAN on this structure, and so is taken not to change HSE06's."]}, "run_times": {"this_property": ["HSE06 single point with band energies (10 atoms, 48 k-points, bands at 2 k-points): 14 s on 16 vCPUs (AMD EPYC).", "r²SCAN+SOC single point with band energies (10 atoms, 48 k-points, with a search for the band edges over many further k-points): 10 s on 16 vCPUs (AMD EPYC).", "Together these used 6.4 vCPU-minutes.", "Of these, the runs added for a study of the band edges with spin–orbit coupling (methods run: r²SCAN+SOC) used 2.7 vCPU-minutes.", "A calculation may also rest on runs that weren't added for it."]}}